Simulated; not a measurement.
{"formula": "Ba2AuZrS5", "space_group": "Cmc2_1", "property": "Bader charges", "method": {"name": "r²SCAN+rVV10, with Bader's analysis of the density", "program": "our DFT code", "known_error": "In our tests on over 100 crystals, our DFT code's and VASP's mean charges of an element differed by 0.01 e in the median, and by about 0.3 e at most, in perchlorates, where our DFT code's match a calculation with all the electrons."}, "notes": ["Sites are numbered by element in the order of the structure's list, and are given only where an element's atoms differ by 0.05 e or more.", "A Bader charge is not an oxidation state: in a salt it's usually smaller, and in an alloy it also counts how the atoms share the space.", "Our own script averages the atoms' charges, and gives any maximum of the density on a bond between two like atoms of a non-metal or metalloid to those atoms.", "Electrons between the atoms, as in an electride, count as an atom's unless the density has a maximum there.", "The values leave out spin–orbit coupling."], "values": {"mean_charges_e": {"Ba": 1.47, "Au": 0.17, "Zr": 2.2, "S": -1.06}, "charges_of_unlike_sites_e": {"S1": -0.64, "S2": -1.22, "S3": -1.24, "S4": -1.25, "S5": -0.97}, "mean_basin_volumes_Å3": {"Ba": 25.3, "Au": 24.5, "Zr": 12.8, "S": 27.5}}, "structure": {"cell": {"a": 3.875, "b": 18.452, "c": 12.594}, "sites": [["Ba", "4a", 0, 0.1203, 0], ["Ba", "4a", 0, 0.1267, 0.3846], ["Au", "4a", 0, 0.4619, 0.2521], ["Zr", "4a", 0, 0.2113, 0.688], ["S", "4a", 0, 0.0665, 0.6487], ["S", "4a", 0, 0.2917, 0.0511], ["S", "4a", 0, 0.2971, 0.3272], ["S", "4a", 0, 0.3453, 0.6894], ["S", "4a", 0, 0.5011, 0.4284]], "relaxed_in": "r²SCAN+rVV10", "starting_structure": "a calculated one from the Alexandria database"}, "ground_state": {"method": "r²SCAN+rVV10", "program": "our DFT code", "energy_above_hull_meV_per_atom": 86, "magnetic_order": "none"}, "run_times": {"this_property": ["Our DFT code, r²SCAN+rVV10 single point with Bader charges (18 atoms, 240 k-points): 32 s on 16 vCPUs (AMD EPYC)."]}}